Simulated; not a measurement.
{"formula": "Sc2ZrB6", "space_group": "P6/mmm", "property": "relaxed structure and formation energy", "method": {"name": "r²SCAN", "program": "dft", "known_error": "On alloys and other crystals with few anions or none in our tests, it missed measured formation enthalpies by 0.05 eV per atom and volumes by 1.5% on average. Its competing phases and elements may have used one too. Put on one zero, their energies agreed within 0.13 meV per atom in nine of ten, but about one magnetic run in fifty ended in another state."}, "notes": ["A learned potential took the relaxation's first steps, and DFT finished it. No distortion of lower symmetry was looked for, except any that an order of spins or orbitals brings, so the crystal may be unstable against one.", "The hull is built from a list of measured and predicted phases of these elements, in the same method. Most of those were relaxed by a learned potential and then loosely by DFT, which in a few left the potential's cell as it was.", "In our tests the cohesive energies of 22 transition metals missed by 0.4 eV per atom on average, and a compound carries its elements' errors in proportion.", "The states at the Fermi level are averaged over about 0.1 eV.", "The formation energy is relative to hcp Sc (ferromagnetic in r²SCAN, unlike the real metal; the moments lower that metal by about 40 meV per Sc atom), ω-Zr (lower in r²SCAN than its usual form) and α-rhombohedral B.", "Our list of phases has no other structure of this formula, so none was compared."], "structure": {"cell": {"a": 5.459, "c": 3.532}, "sites": [["Sc", "2c", "1/3", "2/3", 0], ["Zr", "1a", 0, 0, 0], ["B", "6k", 0.3338, 0, 0.5]], "relaxed_in": "r²SCAN", "before_relaxation": {"source": "a calculated one from the Alexandria database", "space_group": "P6/mmm", "cell": {"a": 5.464, "c": 3.536}, "sites": [["Sc", "2c", "1/3", "2/3", 0], ["Zr", "1a", 0, 0, 0], ["B", "6k", 0.3337, 0, 0.5]]}}, "values": {"formation_energy_eV_per_atom": -0.96, "energy_above_hull_meV_per_atom": 2, "cohesive_energy_eV_per_atom": 6.61, "band_gap_eV": 0.0, "states_at_fermi_level_per_eV_per_atom": 0.25, "unenhanced_sommerfeld_coefficient_mJ_per_K2_per_mol_of_atoms": 0.59, "density_g_per_cm3": 4.48, "volume_Å3_per_atom": 10.13, "magnetic_order": "none", "dimensions_of_bonding": 3, "is_polar": false, "nearest_neighbours_Å": {"B–B": 1.82, "Sc–B": 2.53, "Zr–B": 2.54}, "neighbours": {"Sc": "12 B at 2.53 Å, 3 Zr at 3.15 Å and 5 Sc (3 at 3.15 and 2 at 3.53 Å)", "Zr": "12 B at 2.54 Å, 6 Sc at 3.15 Å and 2 Zr at 3.53 Å", "B": "3 B at 1.82 Å, 4 Sc at 2.53 Å and 2 Zr at 2.54 Å"}, "lowest_mixture_of_other_formulas": [{"formula": "ScB2", "space_group": "P6/mmm", "share_of_atoms": 0.5, "formation_energy_eV_per_atom": -0.903, "structure_is_from": "the Materials Project"}, {"formula": "ScZr2B6", "space_group": "P6/mmm", "share_of_atoms": 0.5, "formation_energy_eV_per_atom": -1.022, "structure_is_from": "Alexandria"}], "energy_above_that_mixture_meV_per_atom": 2}, "notes_on_the_results": {"notes": ["The relaxed crystal is itself among the listed phases, one from Alexandria.", "No lower state came from starting with parallel spins.", "Its electrons could fill whole bands, but these overlap the next by at least 1.67 eV."]}, "run_times": {"relaxation_and_ground_state": ["The learned potential PET-MAD, first guess at the structure, which DFT may not use (9 atoms): 12 s on 4 vCPUs (AMD EPYC).", "r²SCAN single point, 5 runs (9 atoms): from 6 s (175 k-points, spin-polarised) to 9 s (1,134 k-points) on 4 vCPUs (AMD EPYC), summing to 37 s.", "r²SCAN relaxation (9 atoms, 539 k-points, 4 steps): 11 s on 4 vCPUs (AMD EPYC).", "r²SCAN relaxation (9 atoms, 1,134 k-points, 4 steps): 7 s on 16 vCPUs (AMD EPYC).", "r²SCAN single point with band energies (9 atoms, 539 k-points, bands at 204 k-points): 10 s on 4 vCPUs (AMD EPYC).", "Together these used 6.5 vCPU-minutes."]}}